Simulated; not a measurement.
{"formula": "Tm(OH)2Cl", "space_group": "P2_1/m", "property": "refractive index and optical absorption", "method": {"name": "r²SCAN+rVV10 by independent particles, moved to HSE06's gap, without excitons, local fields, phonons or spin–orbit coupling", "program": "our DFT code"}, "notes": ["Local fields would lower the index and the absorption most for light polarised perpendicular to its layers. In our tests on four layered semiconductors, that index less the one within the layers was 0.2 to 0.6 too high, so a large birefringence may be half the real one, and a small one many times too small or of the wrong sign. The 4f electrons of Tm are held in the core, so every transition from or to them is missing, and the real crystal can absorb light below these onsets.", "The onsets share the error of HSE06's gap. In our tests on 19 crystals other than halides to which it gave over 6 eV, HSE06 missed the measured gap, mostly an edge of absorption, by 0.65 eV on average, and was usually too narrow.", "The remaining notes are on the crystal's structure and ground state.", "Tm is calculated as trivalent, with its 4f electrons held in the core, so their moment and levels are left out. Its PAW file is pslibrary's, regenerated with an added f projector that was set by agreement with VASP.", "Tm's empty 4f level may really lie below the conduction band, and narrow the gap.", "The gap in r²SCAN+rVV10 is usually too narrow, unless a real 4f level lies inside it."], "structure": {"cell": {"a": 6.102, "b": 3.512, "c": 6.523, "beta": 105.54}, "sites": [["Tm", "2e", 0.2183, 0.25, 0.3917], ["O", "2e", 0.0454, 0.25, 0.6603], ["O", "2e", 0.6048, 0.25, 0.408], ["H", "2e", 0.1375, 0.25, 0.8066], ["H", "2e", 0.6255, 0.25, 0.2658], ["Cl", "2e", 0.7281, 0.25, 0.9256]], "relaxed_in": "r²SCAN+rVV10", "starting_structure": "a measured one from the Crystallography Open Database"}, "values": {"refractive_index_at_long_wavelengths": 1.8, "electronic_permittivity": 3.25, "refractive_index_at_589_nm": 1.82, "refractive_index_at_589_nm_by_polarisation": {"nearly perpendicular to the bc plane": 1.78, "along b": 1.84, "at 6° from c": 1.85}, "birefringence_at_long_wavelengths": 0.07, "birefringence_at_589_nm": 0.073, "abbe_number": 56, "onset_of_direct_absorption_at_1_per_μm_eV": 7.01, "onset_above_band_gap_eV": 0.74, "onset_of_direct_absorption_at_10_per_μm_eV": 7.36, "direct_absorption_at_589_nm_per_μm": 0, "efficiency_of_an_ideal_solar_cell_0.5_μm_thick_by_direct_absorption_percent": 0.0}, "ground_state": {"method": "r²SCAN+rVV10", "program": "our DFT code", "energy_above_hull_meV_per_atom": 0, "magnetic_order_without_4f_moments": "none"}, "notes_on_the_results": {"notes": ["Every transition is moved up by 1.00 eV, which makes the least direct gap 6.27 eV, as in HSE06. That is also its band gap.", "The transition across r²SCAN+rVV10's least direct gap, at Γ, is forbidden or nearly so: its Kane energy 2|p|²/m is under 0.01 eV. The first transition at that point whose mean Kane energy is 1 eV or more lies 0.72 eV higher.", "Direct absorption that is under 1 per μm, but can still matter in a thick piece, begins at the least direct gap of 6.27 eV.", "Some polarisation reaches 1 per μm at 6.98 eV, and at 7.22 eV all of them do, a spread of 0.24 eV. The first polarisation lies at 6° from a and the last nearly perpendicular to the ab plane, 79° apart.", "Up to 13 eV, the mean ε₂, smoothed, has a peak of 5.4 at 9.5 eV."], "on_the_method": {"known_error": "We have no test with 4f electrons held in the core, and in our tests on 54 other crystals with direct gaps over 1.2 eV, it missed the refractive index measured below the gap by 3% on average."}}, "run_times": {"this_property": ["Our DFT code, HSE06 single point with band energies (12 atoms, 48 k-points, bands at 2 k-points): 29 s on 16 vCPUs (AMD EPYC).", "Our DFT code, r²SCAN+rVV10 single point with independent-particle optics, 2 runs (12 atoms, 120 k-points): 17 s (1 k-point for the optics, 32 empty bands) and 4.5 min (42 empty bands) on 4 vCPUs (AMD EPYC).", "Together these used 27 vCPU-minutes."]}}